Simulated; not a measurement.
{"formula": "La3ZnAlS7", "space_group": "P6_3", "property": "Raman spectrum", "method": {"name": "harmonic modes at Γ, from force constants, Born charges and Raman tensors by perturbation theory in r²SCAN, with Placzek's formula for a powder's areas at 532 nm and 300 K, off resonance", "program": "The DFT code, with our own scripts for the modes, their symmetries and their areas", "known_error": "In our tests on 40 insulators, half of 110 measured Raman lines were met within 1.4%, and nine in ten within 7%; the line of largest area was the one that is measured strongest in 8 of 10 crystals (whose spectra we took from memory), and no efficiency was set against a measured one."}, "notes": ["Strongest means of largest area. Widths aren't calculated, and a narrow line may stand taller.", "Only a few kinds of bond are examined in naming a mode's motion, so it may also stretch others.", "Stability away from Γ wasn't calculated.", "The remaining notes are on the crystal's structure and ground state.", "The gap in r²SCAN is typically 20 to 30% too narrow, by our tests."], "caution": "Some of these results are doubtful; see the notes after them.", "values": {"lines_allowed_by_symmetry": 34, "strongest_line_cm-1": 327, "strongest_line_percent_of_area": 23, "strongest_line_efficiency_1e-9_per_cm_per_sr": 330, "total_efficiency_1e-9_per_cm_per_sr": 1500, "lines": [{"frequency_cm-1": 44, "symmetry": "A", "area_percent_of_strongest": null, "kinetic_energy_and_motion": "Zn 54%, La 33%"}, {"frequency_cm-1": 59, "symmetry": "A", "area_percent_of_strongest": 5, "kinetic_energy_and_motion": "La 64%, Zn 26%"}, {"frequency_cm-1": 71, "symmetry": "E2", "area_percent_of_strongest": 9, "kinetic_energy_and_motion": "La 75%"}, {"frequency_cm-1": 76, "symmetry": "E1", "area_percent_of_strongest": "<1", "kinetic_energy_and_motion": "La 91%"}, {"frequency_cm-1": 85, "symmetry": "E2", "area_percent_of_strongest": 2, "kinetic_energy_and_motion": "La 80%"}, {"frequency_cm-1": 98, "symmetry": "E1", "area_percent_of_strongest": 3, "kinetic_energy_and_motion": "La 71%, Zn 15%"}, {"frequency_cm-1": 101, "symmetry": "E2", "area_percent_of_strongest": 22, "kinetic_energy_and_motion": "Zn 45%, S 28%, La 27%"}, {"frequency_cm-1": 111, "symmetry": "E2", "area_percent_of_strongest": 1, "kinetic_energy_and_motion": "La 79%"}, {"frequency_cm-1": 122, "symmetry": "E1", "area_percent_of_strongest": 67, "kinetic_energy_and_motion": "S 56%, Zn 22%, La 18%"}, {"frequency_cm-1": 133, "symmetry": "A", "area_percent_of_strongest": 36, "kinetic_energy_and_motion": "S 84%"}, {"frequency_cm-1": 138, "symmetry": "E1", "area_percent_of_strongest": 14, "kinetic_energy_and_motion": "S 59%, La 19%"}, {"frequency_cm-1": 150, "symmetry": "E2", "area_percent_of_strongest": 8, "kinetic_energy_and_motion": "S 56%, Al 26%, La 16%"}, {"frequency_cm-1": 151, "symmetry": "A", "area_percent_of_strongest": 10, "kinetic_energy_and_motion": "S 53%, La 40%"}, {"frequency_cm-1": 152, "symmetry": "E1", "area_percent_of_strongest": 13, "kinetic_energy_and_motion": "S 60%, La 30%"}, {"frequency_cm-1": 167, "symmetry": "A", "area_percent_of_strongest": 7, "kinetic_energy_and_motion": "La 83%"}, {"frequency_cm-1": 181, "symmetry": "E2", "area_percent_of_strongest": 21, "kinetic_energy_and_motion": "S 89%"}, {"frequency_cm-1": 190, "symmetry": "E2", "area_percent_of_strongest": 3, "kinetic_energy_and_motion": "S 99%"}, {"frequency_cm-1": 193, "symmetry": "E1", "area_percent_of_strongest": 4, "kinetic_energy_and_motion": "S 94%"}, {"frequency_cm-1": 195, "symmetry": "A", "area_percent_of_strongest": 2, "kinetic_energy_and_motion": "S 87%"}, {"frequency_cm-1": 206, "symmetry": "A", "area_percent_of_strongest": 1, "kinetic_energy_and_motion": "S 91%"}, {"frequency_cm-1": 211, "symmetry": "E2", "area_percent_of_strongest": 4, "kinetic_energy_and_motion": "S 91%"}, {"frequency_cm-1": 213, "symmetry": "E1", "area_percent_of_strongest": 32, "kinetic_energy_and_motion": "S 92%"}, {"frequency_cm-1": 229, "symmetry": "E1", "area_percent_of_strongest": 2, "kinetic_energy_and_motion": "S 87%"}, {"frequency_cm-1": 240, "symmetry": "E2", "area_percent_of_strongest": 3, "kinetic_energy_and_motion": "S 95%"}, {"frequency_cm-1": 260, "symmetry": "E2", "area_percent_of_strongest": 7, "kinetic_energy_and_motion": "S 92%"}, {"frequency_cm-1": 264, "symmetry": "A", "area_percent_of_strongest": 4, "kinetic_energy_and_motion": "S 83%, Al 16%"}, {"frequency_cm-1": 284, "symmetry": "E1", "area_percent_of_strongest": 2, "kinetic_energy_and_motion": "S 95%"}, {"frequency_cm-1": 327, "symmetry": "A", "area_percent_of_strongest": 100, "kinetic_energy_and_motion": "S 99%; stretches Zn–S"}, {"frequency_cm-1": 346, "symmetry": "E2", "area_percent_of_strongest": 10, "kinetic_energy_and_motion": "S 68%, Zn 31%; stretches Zn–S"}, {"frequency_cm-1": 349, "symmetry": "A", "area_percent_of_strongest": 35, "kinetic_energy_and_motion": "S 99%"}, {"frequency_cm-1": 353, "symmetry": "E1", "area_percent_of_strongest": 7, "kinetic_energy_and_motion": "S 67%, Zn 32%; stretches Zn–S"}, {"frequency_cm-1": 421, "symmetry": "E1", "area_percent_of_strongest": 2, "kinetic_energy_and_motion": "Al 59%, S 40%; stretches Al–S"}, {"frequency_cm-1": 437, "symmetry": "E2", "area_percent_of_strongest": 3, "kinetic_energy_and_motion": "Al 59%, S 40%; stretches Al–S"}, {"frequency_cm-1": 466, "symmetry": "A", "area_percent_of_strongest": 3, "kinetic_energy_and_motion": "Al 62%, S 38%; stretches Al–S"}], "optical_modes_by_where_symmetry_allows_them": {"Raman": "12E2", "Raman and infrared": "11A + 11E1", "neither Raman nor infrared": "12B"}, "mean_electronic_permittivity": 6.14}, "structure": {"cell": {"a": 10.277, "c": 6.118}, "sites": [["La", "6c", 0.1377, 0.3752, 0], ["Zn", "2a", 0, 0, 0.0635], ["Al", "2b", "1/3", "2/3", 0.4189], ["S", "2b", "1/3", "2/3", 0.7827], ["S", "6c", 0.0927, 0.2486, 0.5334], ["S", "6c", 0.1037, 0.5831, 0.2723]], "relaxed_in": "r²SCAN", "starting_structure": "a calculated one from the Materials Project"}, "ground_state": {"method": "r²SCAN", "program": "dft", "energy_above_hull_meV_per_atom": 7, "magnetic_order": "none"}, "notes_on_the_results": {"notes": ["Its lines under 50 cm⁻¹ aren't counted among the strongest, in the shares or in the efficiencies. They lie close to the laser's own line, and their areas go nearly as the inverse square of an unsure frequency. As calculated, and in percent of the strongest line above 50 cm⁻¹, the area is 16 at 44 cm⁻¹.", "The line at 122 cm⁻¹ is 67% as strong as the strongest, so the calculation's error could make them change places.", "In the vibration at 327 cm⁻¹, with the largest move of an atom taken as 0.1 Å, the first-order changes of length include +0.10 Å for Zn–S (2.24 Å long) and −0.04 to +0.02 Å for La–S (2.87 to 3.07 Å long, and changing most at 3.07).", "For the three strongest lines above 50 cm⁻¹, the sites with at least 15% of the kinetic energy are: S2 (98%) in the A line at 327 cm⁻¹; S2 (44%), Zn (22%) and La (18%) in the E1 line at 122 cm⁻¹; S2 (74%) in the A line at 133 cm⁻¹. An element's sites are numbered in the structure's order.", "With a least direct gap of only 2.94 eV in r²SCAN, the Raman strengths are rough, and in our test a gap of 1.2 eV gave ZnO the wrong strongest line. They grow fast as a gap narrows, so any error in the gap shows in them, and a laser of 2.33 eV that is near the real gap, or above it, gives other strengths, by resonance.", "Polar modes are given at their transverse frequencies, with only the Raman area that is scattered within about 15 cm⁻¹ of those. Their longitudinal and oblique waves scatter at other frequencies, up to 487 cm⁻¹, and are left out of the lines, the total and the shares.", "The remaining notes are on the crystal's structure and ground state.", "The crystal's relaxation moved far from the starting structure."]}, "run_times": {"this_property": ["r²SCAN DFPT Γ-point phonons, permittivity and Born charges with their ground state (24 atoms, 45 k-points, further k-points of its own for the field's response): 2.3 min on 16 vCPUs (AMD EPYC).", "r²SCAN DFPT Raman tensors and χ⁽²⁾ with their ground state (24 atoms, 36 k-points, further k-points of its own for the field's response): 4.3 min on 16 vCPUs (AMD EPYC).", "Together these used 1.8 vCPU-hours."]}}